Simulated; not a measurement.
{"formula": "Y3CAs", "space_group": "Cmcm", "property": "Bader charges", "method": {"name": "r²SCAN, with Bader's analysis of the density", "program": "our DFT code", "known_error": "In our tests on over 100 crystals, our DFT code's and VASP's mean charges of an element differed by 0.01 e in the median, and by about 0.3 e at most, in perchlorates, where our DFT code's match a calculation with all the electrons."}, "notes": ["A Bader charge is not an oxidation state: in a salt it's usually smaller, and in an alloy it also counts how the atoms share the space.", "Our own script averages the atoms' charges, and gives any maximum of the density on a bond between two like atoms of a non-metal or metalloid to those atoms.", "Electrons between the atoms, as in an electride, count as an atom's unless the density has a maximum there.", "The remaining notes are on the crystal's structure and ground state.", "r²SCAN can give a metal moments that are too large, or that the real one lacks, and can choose the wrong order."], "values": {"mean_charges_e": {"Y": 1.53, "C": -2.39, "As": -2.08}, "mean_basin_volumes_Å3": {"Y": 17.5, "C": 21.3, "As": 34.5}, "electrons_outside_the_atoms_per_formula_unit": 0.12}, "structure": {"cell": {"a": 3.815, "b": 12.202, "c": 9.397}, "sites": [["Y", "4c", 0, 0.0649, 0.25], ["Y", "8f", 0, 0.3722, 0.0576], ["C", "4a", 0, 0, 0], ["As", "4c", 0, 0.7464, 0.25]], "relaxed_in": "r²SCAN", "starting_structure": "a calculated one from the Open Quantum Materials Database"}, "ground_state": {"method": "r²SCAN", "program": "our DFT code", "energy_above_hull_meV_per_atom": 30, "magnetic_order": "antiferromagnetic"}, "notes_on_the_results": {"notes": ["The density has maxima away from the nuclei, whose 0.12 electrons per formula unit belong to no atom."]}, "run_times": {"this_property": ["Our DFT code, r²SCAN single point with Bader charges (20 atoms, 216 k-points, spin-polarised): 58 s on 16 vCPUs (AMD EPYC)."]}}